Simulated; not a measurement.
{"formula": "InTe", "space_group": "Fm-3m", "property": "relaxed structure and ground state", "method": {"name": "AM05", "program": "VASP 6.6.1", "in_general": "The crystal is relaxed with density functional theory in VASP, a plane-wave PAW code, using AM05, a GGA functional, with spin. DFT starts from a learned potential's guess (PET-MAD or PET-OMat) where that lies near the starting structure, and from the starting structure too where the guess goes far. A few collinear magnetic orders are tried wherever a moment survives, and the relaxation keeps the starting symmetry unless such an order lowers it. All this is at 0 K, for perfectly ordered crystals, without zero-point energy, spin–orbit coupling, a Hubbard U or long-range dispersion forces. VASP gives the energies, forces and stresses, and our own optimiser moves the atoms and the cell, with the stress corrected for the finite cutoff."}, "values": {"volume_Å3_per_atom": 29.37, "density_g_per_cm3": 6.85, "formation_energy_eV_per_atom": -0.277, "band_gap_eV": 0.0, "magnetic_order": "none"}, "structure": {"cell": {"a": 6.171}, "sites": [["In", "4a", 0, 0, 0], ["Te", "4b", 0.5, 0.5, 0.5]], "relaxed_in": "AM05", "starting_structure": "a measured one from the Crystallography Open Database", "before_relaxation": {"space_group": "Fm-3m", "cell": {"a": 6.16}, "sites": [["In", "4a", 0, 0, 0], ["Te", "4b", 0.5, 0.5, 0.5]]}}, "measured": ["Measured at an unlisted temperature: a = 6.160 Å (Science 147, 1569, 1965; COD 1539306). That crystal was made under high pressure. The relaxed volume is 0.5% larger."], "notes_on_the_results": {"notes": ["Relaxed InTe: space group Fm-3m, 2 atoms in the primitive cell, 29.37 Å³ per atom, 6.85 g/cm³", "Neighbours: In has 6 Te at 3.09 Å [InTe₆ octahedron]. Te has 6 In at 3.09 Å.", "Formation energy: −0.277 eV per atom, from tetragonal In (space group I4/mmm) and trigonal Te (space group P3_121).", "Magnetism: no moments survive from a start with parallel spins.", "Band gap (AM05): none, so it is a metal. The density of states at the Fermi level, averaged over about 0.1 eV, is 0.47 per eV per atom."]}, "run_times": {"this_calculation": ["VASP, AM05 single point (2 atoms, 4×4×4 k-mesh, spin-polarised, light settings): 10 s on 16 vCPUs (Intel Xeon).", "The learned potential PET-OMat, finite-difference Hessian to precondition DFT's relaxation, 2 runs (2 atoms): 9 to 10 s each on 4 vCPUs (AMD EPYC).", "VASP, AM05 relaxation, 2 runs (2 atoms, 3 steps): 23 s (9×9×9 k-mesh) and 27 s (12×12×12 k-mesh) on 16 vCPUs (Intel Xeon).", "VASP, AM05 single point with band energies (2 atoms, 9×9×9 k-mesh, bands at 72 k-points): 17 s on 16 vCPUs (AMD EPYC).", "Together these used 22 vCPU-minutes."]}}